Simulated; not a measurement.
{"material": "amorphous Zn₃₈Ge₃₀W₂₀Ga₁₂ oxide", "nominal_atomic_percent": {"Ga": 4.35, "Ge": 10.87, "O": 63.77, "W": 7.25, "Zn": 13.77}, "how_its_cells_were_made": "The learned potential PET-MAD-S 1.6 cooled 6 melts of about 99 atoms (starting temperature 2900 to 3700 K) at 63 to 82 K/ps, with its pressure corrected to DFT's, to 45% of their starting temperature, and then to 300 K in a few ps. VASP, in r²SCAN+rVV10 without spin, then relaxed each glass's atoms and volume at 0 K. Springs kept the hot anions from pairing. So fast a quench leaves more disorder than a real glass has, and the composition may really crystallise or unmix.", "cell": "Number 4 of 6. One cell's values scatter about the glass's.", "atoms_in_the_cell": {"Ga": 4, "Ge": 11, "O": 63, "W": 7, "Zn": 14}, "structure": {"method": "A learned potential's quench, last relaxed in r²SCAN+rVV10 by our DFT code.", "cubic_cell_side_angstrom": 10.737, "positions_angstrom": {"Ga": [[7.93, 3.4, 9.5], [4.5, 6.94, 5.16], [4.87, 6.58, 0.48], [5.0, 1.93, 5.92]], "Ge": [[1.74, 7.81, 5.37], [10.27, 10.19, 1.1], [7.53, 1.54, 6.94], [2.27, 3.33, 7.09], [8.67, 7.7, 8.83], [7.48, 7.27, 5.95], [8.3, 1.88, 1.53], [5.98, 9.18, 9.94], [4.59, 1.18, 10.52], [0.76, 5.19, 4.85], [7.02, 0.49, 3.89]], "O": [[0.21, 9.55, 10.34], [4.2, 3.94, 2.09], [4.47, 6.04, 9.51], [5.14, 8.72, 8.52], [6.02, 0.13, 10.41], [5.93, 8.1, 5.75], [10.11, 8.36, 8.13], [4.18, 2.51, 4.37], [6.94, 1.84, 5.1], [7.43, 1.83, 8.74], [1.1, 0.29, 7.87], [1.29, 0.96, 10.6], [3.1, 7.82, 4.15], [3.11, 7.36, 6.51], [2.81, 9.15, 1.88], [3.34, 4.27, 8.05], [1.91, 3.96, 5.48], [1.77, 2.94, 2.91], [8.53, 6.6, 2.69], [6.88, 1.22, 2.28], [0.65, 6.51, 5.95], [5.58, 8.25, 0.59], [6.24, 5.56, 1.24], [5.69, 6.94, 3.51], [1.77, 5.45, 3.39], [7.6, 3.16, 0.58], [9.33, 8.88, 1.74], [6.78, 4.7, 9.04], [3.44, 6.52, 1.62], [2.63, 0.24, 4.14], [8.62, 2.96, 6.65], [3.52, 0.34, 9.36], [0.83, 3.2, 8.0], [1.1, 5.77, 9.27], [8.9, 0.35, 7.29], [3.85, 1.0, 1.37], [0.72, 7.92, 3.69], [9.49, 2.39, 2.67], [0.47, 1.27, 5.53], [3.42, 10.04, 6.52], [0.87, 7.36, 1.09], [9.72, 3.34, 9.55], [5.29, 5.91, 6.92], [3.06, 1.81, 6.61], [8.81, 8.27, 5.42], [0.96, 9.37, 5.83], [10.06, 4.42, 4.31], [9.06, 0.67, 0.43], [5.58, 3.28, 7.06], [4.1, 5.19, 4.57], [7.74, 9.12, 9.49], [10.53, 4.88, 0.91], [5.91, 0.65, 6.96], [4.96, 2.82, 10.12], [7.46, 5.78, 5.04], [5.52, 10.38, 4.08], [8.65, 10.59, 4.05], [1.84, 3.41, 10.69], [0.5, 0.22, 2.32], [7.67, 6.92, 7.65], [9.21, 6.65, 10.06], [7.09, 4.06, 3.33], [2.26, 8.66, 9.27]], "W": [[2.15, 7.58, 2.33], [2.09, 0.23, 5.79], [1.77, 10.47, 9.41], [3.3, 3.9, 3.59], [5.17, 4.72, 8.16], [0.5, 4.29, 10.06], [6.95, 5.81, 2.98]], "Zn": [[0.6, 7.61, 9.62], [9.45, 8.56, 3.63], [3.59, 7.51, 8.37], [10.29, 2.02, 7.15], [5.73, 3.62, 0.97], [9.65, 6.93, 1.15], [4.13, 10.39, 2.79], [8.25, 3.9, 5.01], [8.34, 0.25, 9.36], [1.95, 1.52, 1.62], [10.26, 1.0, 3.85], [5.29, 9.59, 6.77], [9.8, 9.48, 6.59], [0.04, 3.87, 2.52]]}}, "density": {"method": "The volume that VASP's r²SCAN+rVV10 gave after the learned potential's quench.", "known_error": "It was 4% from the measured density (root mean square) in 45 oxide glasses and dense films.", "g_per_cm3": 5.75}, "thermal_conductivity": {"method": "Calculated by the harmonic theory of Allen and Feldman, in r²SCAN+rVV10 without spin, by our plane-wave PAW DFT code. That relaxed the cell's atoms again at its volume, to 0.003 eV/Å, and found its force constants by perturbation theory, at 500 eV and Γ. They were interpolated to 4×4×4 wavevectors, with the long-ranged forces of the Born charges. A mode's diffusivity sums its couplings to the others by the heat flux, and we gave that sum's delta function a Gaussian's standard deviation of 1 meV, which is four spacings of the lower half of the modes. The modes have Bose–Einstein statistics, and the structure is frozen at every temperature. Anharmonicity, the long free paths of sound waves, any electrons' heat and a film's interfaces are left out.", "known_error": "It usually reads low, and it failed its check on films. For about 55 bulk oxide glasses at room temperature, it gave a median 0.8 of the measured value, and 0.65 to 1.1 for eight in ten. About a quarter of those were measured as diffusivities, which we multiplied by our own heat capacities. For 19 oxide and nitride films the median was 0.8 too, but that range was 0.5 to 1.6, and it predicted the changes between one laboratory's films no better than assuming none. In–Zn and In–Ga–Zn oxides read 0.45 to 0.75, and no oxide of Hf or Zr could be checked. Other temperatures are nearly unchecked, and the cold values can be much lower still, as Si₃N₄'s was at 100 K.", "cautions": ["Some of these results are doubtful; see the notes after them."], "at_300_k_w_per_m_k": 0.675, "along_x_y_and_z_at_300_k_w_per_m_k": [0.694, 0.66, 0.67], "by_temperature_w_per_m_k": {"100 K": 0.403, "150 K": 0.518, "200 K": 0.59, "250 K": 0.639, "300 K": 0.675, "400 K": 0.72, "500 K": 0.746, "600 K": 0.762}, "notes_on_the_results": {"cautions": ["In this cell, some interpolated modes away from Γ are imaginary, and are left out."]}}, "dielectric_response": {"method": "Perturbation theory in r²SCAN+rVV10 by our DFT code, on a shifted 2×2×2 mesh, with the ions' part from the harmonic modes at Γ. One soft mode can dominate that part in a cell.", "known_error": "These weren't themselves checked against measurements. In 356 oxide cells both constants were a median 2% above those of a method in VASP, whose static constant erred by about 25% against measured oxides. That one was 1.6 to 1.8 times too high for five of nine films with much La or Zr, and only 0.4 to 0.6 of the four highest measured constants, those of Nb₂O₅, SrTa₂O₆, LaLuO₃ and a bismuth borate.", "electronic_dielectric_constant": 3.72, "static_dielectric_constant": 13.3, "mean_born_charges_e": {"Ga": 3.44, "Ge": 3.41, "O": -1.93, "W": 5.34, "Zn": 2.34}}, "run_times": ["r²SCAN+rVV10 relaxation, perturbation theory with a field and Allen–Feldman sums in our DFT code (99 atoms): 575 s on 16 vCPUs (AMD EPYC)."]}